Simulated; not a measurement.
{"formula": "In4ICl3", "space_group": "Cmmm", "property": "orbital make-up of the electronic states", "method": {"name": "r²SCAN+rVV10, with Löwdin's projections of the states", "program": "our DFT code", "known_error": "In our tests on 61 crystals, our DFT code and VASP agreed within 0.05 eV on a centre and 1 point on a share nine times in ten, but another choice of orbitals often changes a share by 10 to 60% of itself, and typically moves a centre by 0.1 eV, or by 0.3 for an early metal's d and 0.7 for a metal's p."}, "notes": ["Our DFT code projects the states on free atoms' orbitals, made orthogonal by Löwdin's method, and our own script averages over energy, so counts and shares are approximate.", "A shell's centre is the mean energy of the middle 80% of its filled states, over all its element's atoms, and its marks are the means around their 10% and 90% points. Its count includes its share of the bonds, so a formally empty shell has one too.", "Energies are from the valence-band top, and states are counted down to −17 eV. A shell may have gaps between its marks, so its centre is a mean and needn't be a level. Weight in a distant band can pull a mark far out, and the centre too.", "The shares of the highest filled and the lowest empty state are means over any states that are degenerate with them. Those within 0.3 eV can differ, since a flatter band nearby can outweigh that state.", "The rest of the states lies in shells that aren't named, such as most elements' outer s, or in no orbital, as between the atoms.", "These states are calculated without spin–orbit coupling, which would split I 5p and In 5p."], "caution": "The crystal's structure or ground state is in some doubt; see the notes after the results.", "values": {"filled_shells": {"In 5s": {"electrons_per_atom": 1.9, "centre_eV": -3.23, "lower_mark_eV": -5.5, "upper_mark_eV": -0.9}, "In 5p": {"electrons_per_atom": 0.8, "centre_eV": null, "lower_mark_eV": null, "upper_mark_eV": -1.8}, "I 5p": {"electrons_per_atom": 5.2, "centre_eV": -3.07, "lower_mark_eV": -5.0, "upper_mark_eV": -1.1}, "Cl 3p": {"electrons_per_atom": 5.4, "centre_eV": -3.67, "lower_mark_eV": -5.2, "upper_mark_eV": -1.9}}, "shares_within_0.3_eV_of_the_valence_band_top_percent": {"In 5s": 50, "Cl 3p": 26, "I 5p": 18, "In 5p": 4, "the rest": 1}, "shares_within_0.3_eV_of_the_conduction_band_bottom_percent": {"In 5p": 83, "Cl 3p": 2, "In 5s": 2, "the rest": 13}, "shares_of_the_highest_filled_state_percent": {"In 5s": 53, "I 5p": 23, "Cl 3p": 23, "the rest": 1}, "shares_of_the_lowest_empty_state_percent": {"In 5p": 86, "the rest": 14}}, "structure": {"cell": {"a": 8.825, "b": 12.935, "c": 4.724}, "sites": [["In", "4g", 0.2276, 0, 0], ["In", "4j", 0, 0.2398, 0.5], ["I", "2c", 0.5, 0, 0.5], ["Cl", "2d", 0, 0, 0.5], ["Cl", "4e", 0.25, 0.25, 0]], "relaxed_in": "r²SCAN+rVV10", "starting_structure": "a calculated one from the Alexandria database"}, "ground_state": {"method": "r²SCAN+rVV10", "program": "our DFT code", "energy_above_hull_meV_per_atom": 102, "magnetic_order": "none"}, "notes_on_the_results": {"notes": ["Part of In 5p lies far down, among the s bands, which pull its lower mark down to −15.1 eV, and can pull its centre too, which comes out at −5.17 eV, so neither is given as a value.", "The remaining notes are on the crystal's structure and ground state.", "At its size, the gap in r²SCAN+rVV10 is typically 20 to 40% too narrow, by our tests, and can be under half the real one."]}, "run_times": {"this_property": ["Our DFT code, r²SCAN+rVV10 single point with density of states (8 atoms, 96 k-points, 768-point k-mesh for the density of states): 27 s on 16 vCPUs (Intel Xeon)."]}}